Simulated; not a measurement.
{"formula": "Si2(CN2)N2", "space_group": "Aea2", "property": "dielectric response", "method": {"name": "r²SCAN perturbation theory, at 0 K", "program": "dft", "known_error": "In our tests against measurements, in r²SCAN, electronic permittivities of main-group and closed-shell compounds were typically 4% too high (65 crystals), and static ones under 20 were 4% off (85, mostly measured at room temperature)."}, "notes": ["The indices and the reflectance, at normal incidence, hold well below the gap and above the vibrations, and the polarisability is by Clausius and Mossotti's relation. A single permittivity is a mean over directions, and the single index and the reflectance follow from the mean electronic permittivity. The principal indices are listed lowest first, and the birefringence is their spread.", "Tensors have x along a and y in the plane of a and b, and a Born tensor is that of the atom at its site's listed position, with a row for each direction of the field. An element's sites are numbered in the structure's order.", "The listed frequencies are harmonic, at Γ and transverse, with each degenerate set given once. Stability away from Γ wasn't calculated.", "The remaining notes are on the crystal's structure and ground state.", "The gap in r²SCAN is typically 20 to 30% too narrow, by our tests."], "caution": "Some of these results are doubtful; see the notes after them.", "values": {"static_permittivity": 6.3, "electronic_permittivity": 3.34, "ionic_permittivity": 2.95, "refractive_index": 1.83, "principal_refractive_indices": [1.682, 1.689, 2.084], "birefringence": 0.402, "reflectance_below_the_gap": 0.086, "electronic_polarisability_Å3_per_formula_unit": 9.67, "static_permittivity_tensor": [[5.11, 0, 0], [0, 8.84, 0], [0, 0, 4.94]], "electronic_permittivity_tensor": [[2.83, 0, 0], [0, 4.34, 0], [0, 0, 2.85]], "born_charges_e": [{"site": "Si", "mean": 3.81, "tensor": [[3.39, 0.12, -0.17], [0.11, 4.63, -0.07], [-0.02, 0.08, 3.41]]}, {"site": "C", "mean": 2.04, "tensor": [[0.39, 1.01, 0], [0.7, 5.47, 0], [0, 0, 0.26]]}, {"site": "N1", "mean": -2.25, "tensor": [[-0.88, -0.83, 0.05], [-0.64, -5.11, 0.06], [0.02, 0.07, -0.76]]}, {"site": "N2", "mean": -2.58, "tensor": [[-2.71, 0.46, 0.15], [0.69, -2.25, 0.48], [0.14, 0.23, -2.78]]}], "infrared_active_frequencies_cm-1": [99, 143, 154, 192, 203, 210, 289, 333, 426, 436, 439, 510, 539, 555, 556, 629, 635, 705, 749, 762, 893, 898, 917, 937, 962, 998, 1626, 2272, 2333], "permittivity_that_each_adds": [0.11, 0.0, 0.06, 0.1, 0.09, 0.0, 0.07, 0.09, 0.02, 0.17, 0.06, 0.39, 0.02, 0.04, 0.01, 0.05, 0.0, 0.0, 0.02, 0.51, 0.33, 0.14, 0.35, 0.07, 0.0, 0.07, 0.0, 0.01, 0.17], "other_optical_frequencies_cm-1": [163, 176, 389, 449, 518, 571, 633, 931, 1005, 1614], "highest_polar_longitudinal_frequency_cm-1": 2478}, "structure": {"cell": {"a": 5.469, "b": 13.925, "c": 4.85}, "sites": [["Si", "8b", 0.0971, 0.2023, 0], ["C", "4a", 0, 0, 0.0488], ["N", "8b", 0.0289, 0.0856, 0.0552], ["N", "8b", 0.1257, 0.2281, 0.6544]], "relaxed_in": "r²SCAN", "starting_structure": "a calculated one from the Materials Project"}, "ground_state": {"method": "r²SCAN", "program": "dft", "energy_above_hull_meV_per_atom": 85, "magnetic_order": "none"}, "notes_on_the_results": {"notes": ["Of the 2.95 that the ions add to the mean permittivity, 0.51 comes from the vibration at 762 cm⁻¹ (kinetic energy 49% Si, 37% N and 13% C), 0.39 from that at 510 cm⁻¹ (73% N and 25% Si) and 0.35 from that at 917 cm⁻¹ (74% N and 26% Si). The lowest vibration that adds 0.1 or more is at 99 cm⁻¹ (73% N, 15% Si and 12% C), and adds 0.11. The polar vibrations' mean frequency, weighted by what each adds and taken over inverse squares, is 340 cm⁻¹.", "The lowest optical vibration's kinetic energy is 73% N, 15% Si and 12% C, and the highest one's 69% C and 31% N.", "In this method a strain lowers the structure's energy, so it is mechanically unstable, and these values are for it undistorted."]}, "run_times": {"this_property": ["r²SCAN DFPT Γ-point phonons, permittivity and Born charges with their ground state (14 atoms, 75 k-points, 144-point k-mesh for the field's response in a reduced basis): 91 s on 16 vCPUs (AMD EPYC)."]}}